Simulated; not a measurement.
{"formula": "(O2)PbF5", "space_group": "P-1", "property": "effective masses", "method": {"name": "r²SCAN+rVV10 without spin–orbit coupling or phonons, as the bare bands' conductivity masses, averaged over each edge's carriers at 300 K", "program": "The DFT code and BoltzTraP2 26.3.1"}, "notes": ["A carrier's mass is the harmonic mean over directions.", "The distance to the next band is the least at one k-point, among the states within 0.1 eV of the edge.", "A density-of-states mass is that of one band with both spins which would hold as many carriers.", "The moments are held in their order, which a real crystal may have lost at 300 K. Another order, even of nearly the same energy, can halve or double a heavy mass.", "Values are capped at 50 mₑ. A heavier mass is only rough, and the interpolation's noise can make it far too light.", "Coordinates of k are in the reciprocal axes of the conventional cell.", "The remaining notes are on the crystal's structure and ground state.", "r²SCAN+rVV10 can choose the wrong magnetic order, or give one to a crystal that really has none."], "caution": "Some of these results are doubtful; see the notes after them.", "structure": {"cell": {"a": 4.291, "b": 4.877, "c": 6.599, "alpha": 76.89, "beta": 72.1, "gamma": 67.46}, "sites": [["Pb", "1a", 0, 0, 0], ["O", "2i", 0.4947, 0.4001, 0.4722], ["F", "1d", 0.5, 0, 0], ["F", "2i", 0.0486, 0.2138, 0.6947], ["F", "2i", 0.2475, 0.6076, 0.8651]], "relaxed_in": "r²SCAN+rVV10", "starting_structure": "a calculated one from the Alexandria database"}, "values": {"electron_mass_mₑ": 16, "electron_masses_by_direction_mₑ": {"at 20° from [11−1]": 8.4, "at 20° from [011]": 18, "at 15° from [1−11]": "over 50"}, "electron_density_of_states_mass_mₑ": 10, "effective_density_of_conduction_states_at_300_K_per_cm3": 8.1e+20, "conduction_bottom_at": "zone-boundary point k = (0, 0.5, 0.5)", "distance_to_the_next_conduction_band_of_its_spin_eV": 1.97, "distance_to_the_conduction_bottom_of_the_other_spin_eV": 0.58, "hole_mass_mₑ": 15, "hole_masses_by_direction_mₑ": {"at 7° from [10−1]": 9.2, "at 21° from [101]": 15, "at 9° from the normal to the ac plane": 38}, "hole_density_of_states_mass_mₑ": 11, "effective_density_of_valence_states_at_300_K_per_cm3": 9.2e+20, "valence_top_at": "zone-boundary point k = (0, 0.5, 0.5)", "distance_to_the_next_valence_band_of_its_spin_eV": 0.36, "distance_to_the_valence_top_of_the_other_spin_eV": 0.47}, "ground_state": {"method": "r²SCAN+rVV10", "program": "dft", "energy_above_hull_meV_per_atom": 6, "magnetic_order": "ferromagnetic", "kind_of_order_is_decided_in_this_method": false}, "notes_on_the_results": {"notes": ["Electrons, whose edge lies at the zone-boundary point k = (0, 0.5, 0.5): 8.40 mₑ at 20° from [11−1], 17.8 at 20° from [011] and 82 at 15° from [1−11], with a harmonic mean of 16.0. Their density-of-states mass, that of one band with both spins which would hold as many carriers as all their valleys do, is 10.2 mₑ. At the edge's own wavevector, the next band of its spin lies 2.57 eV higher. Among the states within 0.1 eV of the edge, that vertical distance falls to about 1.97 eV. The other spin's edge lies about 0.58 eV higher.", "The gap of these bands, 1.38 eV, is well under HSE06's, 2.92, so their edges may be other states than the real ones, or have other shapes.", "The remaining notes are on the crystal's structure and ground state.", "The magnetic order is undecided, since the lowest states are too close to rank with confidence.", "The gap depends on the order: in r²SCAN+rVV10 and on the same k-points, another state, with opposed spins and no net moment, has a gap that is 0.07 eV wider.", "Where a spin is spread over several atoms, as here, the gap in r²SCAN+rVV10 was typically about half of HSE06's in our tests."], "on_the_method": {"known_error": "We have no test on magnets or on bands as narrow as its electrons' and holes', whose masses depend strongly on the functional, and whose real carriers often hop as small polarons."}}, "run_times": {"this_property": ["r²SCAN+rVV10 single point with band energies, 5 runs (8 atoms, 360 k-points, spin-polarised): from 10 s (bands at 1 k-point) to 13 s (bands at 320 k-points) on 16 vCPUs, summing to 61 s.", "BoltzTraP2, band interpolation and Boltzmann transport (8 atoms, 4 bands, 507 irreducible k-points): 5 s on 4 vCPUs (AMD EPYC).", "Together these used 17 vCPU-minutes."]}}